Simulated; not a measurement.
{"formula": "Ta6RuRh", "space_group": "I4/mmm", "property": "optical response and colour of a metal", "method": {"name": "r²SCAN", "program": "dft", "known_error": "In our tests on 21 metals, its reflectance near 633 nm missed the measured one by 4 percentage points in the median, but by 19 to 28 in copper, TiN and AuAl₂, and in an earlier test by 38 in VN."}, "notes": ["The spectrum is that of independent particles, without local fields or spin–orbit coupling. The free electrons' damping isn't calculated, but taken as 0.1 eV. The transitions between bands are smeared by 0.1 eV, and their lifetimes, which would smooth peaks and dips, are left out.", "A reflectance is a flat surface's at normal incidence, and the colour is that of its mirror reflection in daylight. They and ε are means over polarisations. The film is free-standing and has that mean ε, and the sunlight is AM1.5G. The sphere is far smaller than the wavelength, and a value for a range is a mean over photon energy.", "The lowest plasmon is taken as the first energy at which ε₁ rises through zero with an ε₂ under 2, or under 5 if that zero is sharp. The strongest peak of energy loss can lie far higher. Over 8 eV ε₁ often grazes zero, so the plasmon can be many eV wide, and another zero could have counted. Its energy hasn't been tested against measurement."], "structure": {"cell": {"a": 4.554, "c": 12.989}, "sites": [["Ta", "4e", 0, 0, 0.2498], ["Ta", "8g", 0, 0.5, 0.1222], ["Ru", "2a", 0, 0, 0], ["Rh", "2b", 0, 0, 0.5]], "relaxed_in": "r²SCAN", "starting_structure": "a calculated one from the Alexandria database"}, "values": {"unscreened_plasma_energy_of_free_electrons_eV": 4.8, "least_unscreened_plasma_energy_over_polarisations_eV": 3.87, "polarisation_of_plasmon_and_onset": "across c", "lowest_plasmon_eV": 22.34, "interband_onset_eV": null, "reflectance_percent": {"450 nm": 54, "550 nm": 58, "633 nm": 62, "650 nm": 63}, "permittivity_at_633_nm": {"ε1": -6.2, "ε2": 23}, "interband_ε2": {"0.5 eV": 98, "0.75 eV": 72, "1 eV": 54, "1.25 eV": 40, "1.5 eV": 35, "2 eV": 22, "3 eV": 16, "5 eV": 14}, "plasmonic_quality_−ε1/ε2_at_633_nm": 0.27, "colour_CIELAB": {"L*": 81, "a*": 1, "b*": 4, "C*": 4}, "sunlight_absorbed_by_an_opaque_piece_percent": 35, "daylight_through_a_10_nm_film_percent": 20, "width_of_hyperbolic_range_eV": 0.0, "absorption_of_a_small_sphere_in_water_um2_per_um3": {"400 to 700 nm": 13, "700 to 1350 nm": 3.6}, "mean_interband_ε2_from_800_to_2500_nm": 57}, "ground_state": {"method": "r²SCAN", "program": "dft", "energy_above_hull_meV_per_atom": 43, "magnetic_order": "none"}, "notes_on_the_results": {"notes": ["The free electrons' plasma energy is 4.80 eV (5.2 across c and 3.9 along c). The plasmon is given for light polarised across c, where the crystal conducts best. That polarisation's ε₁ first rises through zero at 4.02 eV, but with an ε₂ of 14 that is too damped to count as a plasmon. The lowest zero that is sharp, or has little loss, is the plasmon at 22.34 eV.", "For light polarised across c, the ε₂ of the transitions between bands is already over 1 at 0.3 eV, the lowest energy that is looked at, so no onset is given. A clear window, in which it stays under 1 just above the plasmon, is looked for only where the plasmon lies under 5 eV.", "At 633 nm, depending on the polarisation, it reflects 63% across c and 59% along c, a contrast of 4 points.", "The absorption of a small sphere of it in water has no strong, clear peak between 0.5 and 5 eV, but rises to 38 μm² per μm³ by 5 eV. The sphere's plasmon needs ε₁ near −3.5 and a small ε₂.", "From 2.98 eV to 4.01 eV, ε₁ is negative for one polarisation and positive for another, and that is the widest of several such stretches. But to count as hyperbolic it has to be larger in size than ε₂ in both, and no such range is 0.05 eV wide. Within that stretch it comes nearest at 3.03 eV, where ε is −1.1 + 16i across c and 1.2 + 15i along c."]}, "run_times": {"this_property": ["r²SCAN single point with independent-particle optics (8 atoms, 512 k-points, 138 bands, k·p interpolation between the k-points): 1.9 min on 4 vCPUs (AMD EPYC)."]}}